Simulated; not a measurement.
{"formula": "La5Ru3", "space_group": "P-1", "property": "plasma frequency and Fermi velocity", "method": {"name": "r²SCAN", "program": "The DFT code and BoltzTraP2 26.3.1", "known_error": "In our tests on 28 metals, its plasma frequencies missed the measured ones by 13% in the median and were mostly too high, most of all in the magnets Fe and FeSn, at 1.7 and 2.6 times the measured."}, "notes": ["BoltzTraP2 interpolated the bands from 5751 irreducible k-points. The sums over the Fermi surface are at 300 K, without spin–orbit coupling. The plasma frequency is Drude's, unscreened. All electrons are taken to have one mean free path λ, which isn't calculated. Correlations that make electrons heavier are left out."], "caution": "The crystal's structure or ground state is in some doubt; see the notes after the results.", "structure": {"cell": {"a": 6.472, "b": 7.561, "c": 9.082, "alpha": 88.36, "beta": 78.72, "gamma": 81.21}, "sites": [["La", "2i", 0.0158, 0.2989, 0.3472], ["La", "2i", 0.1144, 0.834, 0.2413], ["La", "2i", 0.2694, 0.4194, 0.9618], ["La", "2i", 0.4028, 0.8855, 0.8104], ["La", "2i", 0.4415, 0.288, 0.5658], ["Ru", "2i", 0.0483, 0.177, 0.0288], ["Ru", "2i", 0.2465, 0.0047, 0.5047], ["Ru", "2i", 0.3954, 0.49, 0.2711]], "relaxed_in": "r²SCAN", "starting_structure": "a calculated one from the Alexandria database"}, "values": {"plasma_frequency_eV": 2.02, "rms_fermi_velocity_1e5_m_per_s": 2.37, "resistivity_times_mean_free_path_1e-16_ohm_m2": 30.8, "lowest_plasma_frequency_eV": 1.87, "highest_plasma_frequency_eV": 2.11, "resistivity_times_mean_free_path_along_best_axis_1e-16_ohm_m2": 28.2, "resistivity_times_mean_free_path_along_worst_axis_1e-16_ohm_m2": 35.1}, "ground_state": {"method": "r²SCAN", "program": "dft", "energy_above_hull_meV_per_atom": 33, "magnetic_order": "none"}, "notes_on_the_results": {"notes": ["The plasma frequency is 2.11 eV at 17° from [110], 2.06 at 10° from [01−1] and 1.87 at 27° from [1−1−1], with a root mean square of 2.02. On their own k-mesh, these sums have 0.75 states per eV and atom at the Fermi level.", "The resistivity times λ is 28.2 × 10⁻¹⁶ Ω m² at 18° from [110], 30.1 at 8° from [01−1] and 35.1 at 28° from [1−1−1], with a harmonic mean of 30.8.", "The remaining notes are on the crystal's structure and ground state.", "Started from a learned potential's guess instead, DFT relaxes the crystal into another form, with space group P-1 and 27.23 Å³ per atom, which is 4 meV per atom lower."]}, "run_times": {"this_property": ["r²SCAN single point with band energies, 17 runs (16 atoms, 120 k-points): from 35 s (bands at 271 k-points) to 1.7 min (bands at 821 k-points) on 16 vCPUs (AMD EPYC), summing to 22 min.", "BoltzTraP2, band interpolation and Boltzmann transport, 4 runs (16 atoms, 8 bands): from 2 s (99 irreducible k-points) to 19 s (2,018 irreducible k-points) on 4 vCPUs (AMD EPYC), summing to 27 s.", "BoltzTraP2, band interpolation and Boltzmann transport (16 atoms, 8 bands, 5,751 irreducible k-points): 71 s on 32 vCPUs (AMD EPYC).", "Together these used 6.6 vCPU-hours."]}}